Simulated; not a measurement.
{"formula": "CaCo2B2", "space_group": "I4/mmm", "property": "Bader charges", "method": {"name": "r²SCAN, with Bader's analysis of the density", "program": "our DFT code", "known_error": "In our tests on over 100 crystals, our DFT code's and VASP's mean charges of an element differed by 0.01 e in the median, and by about 0.3 e at most, in perchlorates, where our DFT code's match a calculation with all the electrons."}, "notes": ["A Bader charge is not an oxidation state: in a salt it's usually smaller, and in an alloy it also counts how the atoms share the space.", "Our own script averages the atoms' charges, and gives any maximum of the density on a bond between two like atoms of a non-metal or metalloid to those atoms.", "Electrons between the atoms, as in an electride, count as an atom's unless the density has a maximum there."], "structure": {"cell": {"a": 3.561, "c": 9.757}, "sites": [["Ca", "2a", 0, 0, 0], ["Co", "4d", 0, 0.5, 0.25], ["B", "4e", 0, 0, 0.3308]], "relaxed_in": "r²SCAN", "starting_structure": "a calculated one from the Open Quantum Materials Database"}, "values": {"mean_charges_e": {"Ca": 1.42, "Co": -0.17, "B": -0.54}, "mean_basin_volumes_Å3": {"Ca": 12.9, "Co": 12.2, "B": 12.3}}, "ground_state": {"method": "r²SCAN", "program": "our DFT code", "energy_above_hull_meV_per_atom": 0, "magnetic_order": "none"}, "run_times": {"this_property": ["Our DFT code, r²SCAN single point with Bader charges (5 atoms, 1,600 k-points): 17 s on 4 vCPUs (AMD EPYC)."]}}